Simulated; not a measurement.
{"formula": "Fr5IBr4", "space_group": "Immm", "property": "band gap", "method": {"name": "HSE06, without phonons or spin–orbit coupling, but for the values that name the coupling", "program": "dft"}, "notes": ["The change that spin–orbit coupling makes to the gap is from HSE06 made self-consistent with it.", "Coordinates of k are in the reciprocal axes of the conventional cell.", "The remaining notes are on the crystal's structure and ground state.", "Nearly all the compounds of Fr from which the hull is built are copies of like elements' compounds, so a missing competing phase is likelier than usual."], "values": {"band_gap_eV": 4.47, "gap_type": "indirect", "valence_top_at": "zone-boundary point k = (0.5, 0, 0.5)", "conduction_bottom_at": "Γ", "least_direct_gap_eV": 4.5, "least_direct_gap_at": "Γ", "band_gap_with_spin_orbit_eV": 4.23, "least_direct_gap_with_spin_orbit_eV": 4.27}, "structure": {"cell": {"a": 5.274, "b": 7.478, "c": 26.343}, "sites": [["Fr", "2a", 0, 0, 0], ["Fr", "4i", 0, 0, 0.1977], ["Fr", "4i", 0, 0, 0.3921], ["I", "2d", 0.5, 0, 0.5], ["Br", "4j", 0.5, 0, 0.0999], ["Br", "4j", 0.5, 0, 0.2953]], "relaxed_in": "r²SCAN+rVV10", "starting_structure": "a guess, made by putting other elements into another crystal's structure, with its cell estimated from like compounds, by learned potentials and a fit to DFT's volumes"}, "ground_state": {"method": "r²SCAN+rVV10", "program": "dft", "energy_above_hull_meV_per_atom": 60, "band_gap_eV": 3.88, "band_gap_with_spin_orbit_eV": 3.67, "magnetic_order": "none"}, "notes_on_the_results": {"on_the_method": {"known_error": "In our tests on ten ionic halides to which it gave 4 to 6 eV, HSE06 was 1.1 to 2.6 eV narrower than the measured band gap."}}, "run_times": {"this_property": ["HSE06 single point with band energies, 2 runs (10 atoms, 15 k-points): 28 s (bands at 2 k-points) and 32 s (bands at 5 k-points) on 32 vCPUs (Intel Xeon).", "HSE06+SOC single point with band energies (10 atoms, 15 k-points, bands at 2 k-points): 93 min on 32 vCPUs (Intel Xeon).", "Together these used 50 vCPU-hours."]}}